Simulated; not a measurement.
{"step": "HCHO* → CH2* + O*", "covered_by": "hfac*, 3 in the cell, or 1.9 a nm²", "abbreviations": {"hfac": "hexafluoroacetylacetonate, C5HO2F6"}, "face": "Ir(111)", "about": "Part of a network of reactions for the thermal atomic layer deposition of Ir on itself. The slab was cut from the crystal at rev-vdW-DF2's lattice (a = 3.859 Å), and is 11.1 Å thick, with its lowest 67% of atoms held. In rev-vdW-DF2's tests of this slab with Cl, CO and an adatom, a finer k-mesh than the energies' moved an energy of adsorption by up to 0.02 eV (1.0%), a wider cell (where the site was the same) by 0.05 eV (2.3%), and more held layers by 0.06 eV (2.9%), where the percentages are of those energies' mean size.", "method": "Plane-wave PAW DFT in our DFT code. rev-vdW-DF2 made the structures and vibrations, from starts that learned potentials proposed, and r²SCAN+rVV10, optB88-vdW and RPBE are single points on those structures. optB88-vdW is close kin to rev-vdW-DF2, so their agreement shows little. RPBE has no dispersion, so it binds large fragments too weakly, to the slab and to each other. A star marks what is adsorbed. Energies are electronic, with no zero-point energy unless they say so. PET-MAD ran with D3 dispersion. The slab is Ir150, with its lowest 100 atoms held, in a cell of 1.61 nm² by 30 Å, with a dipole correction. Its k-mesh is 2×2 shifted for structures and 3×3 shifted for energies, which are extrapolated from a Gaussian smearing of 0.2 eV. Each energy had a search for lower electronic states. rev-vdW-DF2's also tested for a magnet, and the other methods have spin only where it found one. In a bond or a structure the slab's atoms are marked (s) and the layer's (l), and z is from the slab's highest atom under the layer alone. Atoms count as bonded within 1.22 times the sum of their covalent radii plus 0.1 Å, and hollows of different stacking aren't told apart. Wavenumbers are with the slab held still, so by the reduced mass the stretch of a bond to one of its atoms is too low, by up to about half where that atom is much the lighter. The layer is held still too, so the stretch of a heavy atom's bond to one of its light atoms can be several times too low. The layer's copies are spectators, and whatever the equation names is added to them. Every structure has that same count, which stay whole on the slab but are arranged anew, and its energy is taken against the layer alone, as its own search arranged it, which needn't be the lowest way. What is added can squeeze the spectators into the rest of a small cell, which can cost more than on a wide face at this coverage. Only a metal atom that is added, bare or in a complex, may bond to spectators, and not if one of its ligands is their like. Any other bond to one counts as another species, and so as another step. Whether such a layer would form, or last at a process's temperature, isn't tested here. Each reactant and product is at its lowest found, in a cell of its own with the whole layer.", "the_layer_alone_in_rev-vdW-DF2": {"copies_by_their_bonds": {"C to 1 Ir (×2); O to 1 Ir (×2)": 3}}, "search": "The learned potential PET-MAD began 18 scans and 40 guesses with the bonds half made, tried tops in 64 further arrangements of the spectators, and refined the lowest. DFT tried 3 of its lowest paths, and a lower one may exist. Moves between sites, of the spectators too, are taken to be faster than the step.", "known_errors": ["Against 15 barriers of small molecules on Ru, Rh, Ir and NiAl, derived from measurements (three are those of functionals that match molecular beams, one of them RPBE), the mean absolute error was 0.41 eV (46% of the mean size) in rev-vdW-DF2, 0.50 (55%) in r²SCAN+rVV10, 0.35 (39%) in optB88-vdW and 0.16 (18%) in RPBE. On average rev-vdW-DF2 put the 7 from the gas 0.56 eV (77%) too low, the 5 splittings on the surface 0.29 eV (31%) too low and the 3 recombinations 0.28 eV (22%) too high. In rev-vdW-DF2, 29 differences between them of over 0.2 eV (0.87 on average) were 58% off, and 86% had the right sign. So rev-vdW-DF2 missed our pass mark (0.2 eV and 25%, with differences under 50% off and 85% right in sign). RPBE met it. Trends between faces are barely tested. No measured case had a halogen, a precursor or a large ligand, or was on Mo or a silicide.", "That check is of clean faces. Among spectators only two values were checked, water's binding among O on Ru and CO's barrier to burning among O on Rh (with 0.44 of a layer, against the measured 0.5), and the mean absolute error was 0.18 eV (20% of the mean size) in rev-vdW-DF2, 0.33 (37%) in r²SCAN+rVV10, 0.18 (21%) in optB88-vdW and 0.27 (30%) in RPBE. These are too few for a pass.", "A lower arrangement may exist. A fragment that is no step's reactant has seldom had such a start.", "Of 161 random states and tops on covered faces, a search twice as long from another seed found one lower by over 0.1 eV for 29 (18%), by 1.12 eV at most, and only a higher one for 25. It found one for 1 of the 2 that had none.", "In 14 random cases with no spin in the narrower cells, VASP's r²SCAN+rVV10 gave the saddles' heights over their two ends within 0.008 eV of this program's on average (1.0% of their mean size), and 0.04 eV at worst."], "outcome": "The top is a saddle that was converged on DFT's forces, with a negative curvature along its mode. DFT relaxations from its two sides gave the structures before and after it. Those could stop at 0.05 eV/Å, so either may be a shelf and no true minimum.", "top_above_the_reactants_eV": {"covered": {"rev-vdW-DF2": 1.22, "r²SCAN+rVV10": 1.21, "optB88-vdW": 1.19, "RPBE": 1.42, "range": "0.23 eV, 18% of their mean size (0.03 eV without RPBE)"}, "clean": {"rev-vdW-DF2": 0.98, "r²SCAN+rVV10": 1.03, "optB88-vdW": 0.95, "RPBE": 0.98}}, "top_above_the_free_molecule_eV": {"covered": {"rev-vdW-DF2": 0.17, "r²SCAN+rVV10": -0.1, "optB88-vdW": 0.16, "RPBE": 1.37, "range": "1.47 eV, 327% of their mean size (0.27 eV without RPBE)", "signs": "differ"}, "clean": {"rev-vdW-DF2": -0.09, "r²SCAN+rVV10": -0.3, "optB88-vdW": -0.08, "RPBE": 0.71}}, "top_above_the_products_eV": {"covered": {"rev-vdW-DF2": 1.28, "r²SCAN+rVV10": 1.29, "optB88-vdW": 1.23, "RPBE": 1.47, "range": "0.24 eV, 18% of their mean size (0.06 eV without RPBE)"}, "clean": {"rev-vdW-DF2": 1.15, "r²SCAN+rVV10": 1.25, "optB88-vdW": 1.1, "RPBE": 1.12}}, "reaction_energy_eV": {"covered": {"rev-vdW-DF2": -0.06, "r²SCAN+rVV10": -0.09, "optB88-vdW": -0.04, "RPBE": -0.05, "range": "0.05 eV, of values near zero (0.05 eV without RPBE)", "signs": "agree"}, "clean": {"rev-vdW-DF2": -0.17, "r²SCAN+rVV10": -0.21, "optB88-vdW": -0.15, "RPBE": -0.14}}, "rise_of_the_top_from_the_clean_face_eV": {"rev-vdW-DF2": 0.27, "r²SCAN+rVV10": 0.2, "optB88-vdW": 0.24, "RPBE": 0.65, "range": "0.45 eV, 132% of their mean size (0.07 eV without RPBE)", "signs": "agree"}, "rates": {"about": "By transition-state theory, at kT/h over the highest in free energy of the top and the two sides, with no tunnelling, diffusion or count of equivalent paths. Where two fragments meet, a constant is per site, and is to be multiplied by both coverages. The adsorbate's atoms vibrate harmonically on a rigid slab, with imaginary modes and those under 50 cm⁻¹ raised to that, which understates the entropy of what is loosely bound. They leave out the layer's own vibrations and the entropy of its arrangements.", "°C": [200, 300, 400], "forward": {"rev-vdW-DF2_zero_point_change_to_the_top_eV": -0.1, "rev-vdW-DF2_prefactor_over_the_top_at_300_°C_per_s": "1.5e+13", "log10_rate_constant_per_s": {"rev-vdW-DF2": [1.1, 3.3, 4.9], "r²SCAN+rVV10": [1.3, 3.4, 4.9], "optB88-vdW": [1.4, 3.5, 5.1], "RPBE": [-1.0, 1.5, 3.3], "range": [2.4, 2.0, 1.8], "range_without_RPBE": [0.3, 0.2, 0.2]}}, "backward": {"rev-vdW-DF2_zero_point_change_to_the_top_eV": -0.02, "rev-vdW-DF2_prefactor_over_the_top_at_300_°C_per_s": "9.5e+12", "log10_rate_constant_per_s": {"rev-vdW-DF2": [-0.5, 1.9, 3.6], "r²SCAN+rVV10": [-0.7, 1.7, 3.4], "optB88-vdW": [0.0, 2.3, 3.9], "RPBE": [-2.5, 0.2, 2.1], "range": [2.5, 2.1, 1.8], "range_without_RPBE": [0.7, 0.6, 0.5]}}, "from_the_gas": {"about": "Of an ideal gas that is trapped at every collision, and then either leaves or takes this step, on 15 sites a nm². It assumes a free way to where the path begins, which may be a ready hole in the layer, so the real chance may be orders of magnitude lower.", "collisions_per_site_and_s_at_10_Pa": [15000.0, 13000.0, 12000.0], "log10_chance_per_collision_if_the_way_in_is_free": {"rev-vdW-DF2": [-6.3, -5.8, -5.5], "r²SCAN+rVV10": [-3.3, -3.4, -3.4], "optB88-vdW": [-6.1, -5.7, -5.4], "RPBE": [-19.0, -16.4, -14.4], "range": [15.7, 13.0, 11.0], "range_without_RPBE": [3.0, 2.4, 2.1]}}}, "in_rev-vdW-DF2": {"apart": {"HCHO*": "C to 1 Ir; O to 2 Ir", "CH2*": "C to 2 Ir", "O*": "O to 3 Ir"}, "along_the_path": {"before": {"eV_against_the_top_on_the_structures_mesh": -1.13, "parting_C1–O4_Å": 1.42, "bonded": "C to 1 Ir; O to 2 Ir"}, "top": {"eV_against_the_top_on_the_structures_mesh": 0.0, "parting_C1–O4_Å": 2.25, "bonded": "C to 1 Ir; O to 2 Ir"}, "after": {"eV_against_the_top_on_the_structures_mesh": -0.46, "parting_C1–O4_Å": 3.1, "bonded": "C to 1 Ir; O to 3 Ir"}}, "at_the_top": {"bonds_to_the_slab_Å": {"C1–Ir(s)": [1.91], "O4–Ir(s)": [2.03, 2.03]}, "own_bonds_Å": {"C1–H2": 1.1, "C1–H3": 1.1}, "bader_charge_e": -0.62, "bader_charges_e": {"C1": -0.08, "H2": 0.09, "H3": 0.09, "O4": -0.72}, "work_function_eV": {"the_layer_alone": 6.14, "with_it": 6.04}, "wavenumbers_cm-1": "309i 176 185 299 445 492 665 767 936 1354 2975 3079", "to_the_nearest_spectators_Å": ["H3–F(l) 2.82", "C1–F(l) 3.10", "H2–F(l) 3.31"], "structure_Å": "C1 0.00 0.00 1.95; H2 0.93 0.10 2.53; H3 -0.93 0.11 2.52; O4 0.01 2.19 1.43; Ir(s) 0.01 -0.48 0.10; Ir(s) -1.34 1.93 -0.07; Ir(s) 1.38 1.92 -0.04; F(l) -3.54 0.93 3.19; F(l) -1.31 -2.72 2.67; F(l) 2.79 -2.15 4.07"}}, "notes": ["Some of the clean face's values are from a cell of another width."], "doubts": ["The barrier to getting through the layer from the gas has no estimate here, and may be what limits this step.", "Some of these results are doubtful; see the notes after them."], "notes_on_the_results": {"doubts": ["In rev-vdW-DF2 1 of 3 starts of HCHO* on the clean face didn't stay as they were. The lowest of those became HCO* + H*, 0.55 eV below the given state, which may be short-lived.", "In rev-vdW-DF2 1 of 2 starts of CH2* on the clean face didn't stay as they were. The lowest of those became CH* + H*, 0.62 eV below the given state, which may be short-lived."]}, "run_times": ["a search for a fragment's layers with the learned potential PET-MAD (234 atoms): 5,997 s on 16 vCPUs (AMD EPYC).", "anneals by molecular dynamics, and relaxations with a learned potential, and not DFT (192 atoms): 169 s on one shared H100.", "relaxations with a learned potential, and not DFT (192 atoms): 3 s on one shared H100.", "rev-vdW-DF2 relaxation of a slab in our DFT code, 4 runs (192 atoms): 476 to 725 s each on 16 vCPUs (AMD EPYC).", "a run of our DFT code that needed more memory, 3 runs (192 to 196 atoms): 425 to 551 s each on 16 vCPUs (AMD EPYC, Intel Xeon).", "a run of our DFT code that needed more memory (192 atoms): 1,212 s on 32 vCPUs (AMD EPYC).", "rev-vdW-DF2 single point on a slab in our DFT code, with a search for lower electronic states (192 atoms): 1,584 s on 60 vCPUs (Intel Xeon).", "a search for a fragment's poses with the learned potential PET-MAD (154 atoms): 419 s on 16 vCPUs (AMD EPYC).", "a search for a step's saddles with the learned potential PET-MAD, 2 runs (154 to 196 atoms): 2,572 to 2,611 s each on 16 vCPUs (Intel Xeon).", "a search for a fragment's poses among spectators with the learned potential PET-MAD (196 atoms): 994 s on 16 vCPUs (AMD EPYC).", "rev-vdW-DF2 search for a saddle and its ends in our DFT code, with the learned potential PET-MAD choosing the steps (196 atoms): 5,038 s on 16 vCPUs (AMD EPYC).", "rev-vdW-DF2 single point on a slab in our DFT code, with a search for lower electronic states, 2 runs (192 to 196 atoms): 809 to 1,171 s each on 32 vCPUs (AMD EPYC).", "r²SCAN+rVV10 single point on a slab in our DFT code, with a search for lower electronic states, 2 runs (192 to 196 atoms): 789 to 1,039 s each on 16 vCPUs (AMD EPYC).", "optB88-vdW single point on a slab in our DFT code, with a search for lower electronic states, 2 runs (192 to 196 atoms): 357 to 367 s each on 16 vCPUs (AMD EPYC, Intel Xeon).", "RPBE single point on a slab in our DFT code, with a search for lower electronic states, 2 runs (192 to 196 atoms): 304 to 469 s each on 16 vCPUs (AMD EPYC, Intel Xeon).", "rev-vdW-DF2 single point on a slab in our DFT code, with a search for lower electronic states (192 atoms): 203 s on 16 vCPUs (AMD EPYC).", "rev-vdW-DF2 force constants of an adsorbate by finite differences in our DFT code (196 atoms): 2,731 s on 16 vCPUs (Intel Xeon)."]}